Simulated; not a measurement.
{"title": "SiH₃* → SiH₃(g), at a surface Si atom at a step's edge on otherwise H-covered 4H-SiC(000-1) with bilayer steps", "sort": "desorption of a radical", "process": "epitaxy on 4H-SiC from the vapour, or its doping, pretreatment or contamination", "equation": "SiH₃* → SiH₃(g)", "surface": "H-covered 4H-SiC(000-1) with bilayer steps: the face that ends in C, with a strip of the top bilayer, four zigzag chains wide, that runs along ⟨11-20⟩ and repeats every eight. The slab is two atomic layers thinner between the strips. The site is at the edge that ends in atoms with one dangling bond each. At the other edge, a top atom of Si is bonded to the lower terrace, and one of C bears two H. The terraces are far narrower than an off-axis wafer's, and only one of the polytype's two sorts of bilayer is on top. Each dangling bond bears H, except at the reacting site. The site is two neighbouring atoms of a step's edge (Si and Si), of which the first bears SiH₃ and the second H. The step takes place at the first of those two atoms. In the equation, * marks a group on the surface.", "series": [{"series": "desorption of a radical, as the face changes (reaction: SiH₃* → SiH₃(g); crystal: 4H-SiC; cover of the other sites: H; other atom's group: H)", "what_changes": "the face", "here": "(000-1) with bilayer steps, at a surface Si atom at a step's edge"}, {"series": "desorption of a radical, as the reaction changes (crystal: 4H-SiC; face: (000-1) with bilayer steps; cover of the other sites: H; other atom's group: H; at a surface Si atom at a step's edge)", "what_changes": "the reaction", "here": "SiH₃* → SiH₃(g)"}], "method": {"slab": "The slab has 6 atomic layers, and was built at the bulk's r²SCAN+rVV10 lattice constants. Its lowest two layers are held, as is the underside's ending of H. The top's reconstruction and cover were chosen, and weren't tested against others. For this record DFT relaxed all but the 96 held atoms of the slab's 235 (Si₈₁C₈₀H₇₄), in a periodic cell of 12.30 by 21.30 Å at 90° (2.62 nm²) that is 22.5 Å high.", "dft": "Plane-wave PAW DFT in our DFT code, with a cutoff of 510 eV (around which the plane waves fade out), the single k-point (0.25, 0.25), Gaussian smearing of 0.02 eV and a dipole correction. Each gas is one molecule in a box, at the same cutoff. Structures were converged on r²SCAN+rVV10's own forces, to 0.03 eV/Å unless a doubt says otherwise, by our optimiser, in which a learned potential only chooses the next point. Each energy is then a single point with a search for lower electronic states, magnetic ones included. The values in HSE06-D3(BJ), rev-vdW-DF2, RPBE and ωB97M-V are such single points on r²SCAN+rVV10's structures, and not those methods' own minima or saddles. RPBE has no dispersion term, so can put a state that dispersion binds, as it does a large adsorbed molecule, far too high.", "search": "Where a state's sites or forms were searched, that was done with the potential PET-MAD (PET-MAD-S 1.6, learned from r²SCAN without spin), with D3(BJ) added. DFT relaxed the lowest few, and its lowest is given, passing over any that were seen to have split or swapped atoms. A lower form may exist."}, "known_errors": ["Too few measurements were found to check this sort of step. Against the measured barrier to methyl's desorption from GaAs(001), whose face and coverage needn't be ours, r²SCAN+rVV10 was 0.37 eV too low (19% of its size). On the same structures the error was 0.26 eV (13%) in HSE06-D3(BJ), 0.36 eV (18%) in rev-vdW-DF2, 0.74 eV (38%) in RPBE.", "On our structures, mostly of non-metals, VASP's single points repeated 133 of r²SCAN+rVV10's barriers to 0.008 eV on average (1% of their mean size), and 159 reaction energies to 0.012 eV (1%). A finer k-mesh moved such values by under 0.01 eV on average (under 1%), and by 0.17 eV at most.", "Energies are electronic ones, extrapolated to no smearing, with no zero-point, thermal or entropy terms and no spin–orbit coupling. They hold for this slab and coverage, and the slab's size wasn't varied for this case."], "values": [{"quantity": "desorption energy", "definition": "The energy that it takes to break the Si–Si bond and carry the radical to the gas, with the surface relaxed before and after. No path between the two was calculated.", "eV": {"r²SCAN+rVV10": 3.03, "HSE06-D3(BJ)": 3.35, "rev-vdW-DF2": 3.08, "RPBE": 2.5, "ωB97M-V": 3.42}, "agreement": "The slab's 4 methods with dispersion agree on the sign, and span 0.39 eV, or 13% of r²SCAN+rVV10's value. RPBE, without dispersion, has the same sign as r²SCAN+rVV10."}], "states": {"about": "All of these are r²SCAN+rVV10's, unless a key names another method. An atom's number is its place in the cell, and a bonded neighbour is any atom within about 1.3 times the sum of the covalent radii, which at a saddle can be a mere contact. Atoms' moments are Hirshfeld's. A slab's gap and edges are those of the whole thin slab at its k-points, surface states and underside included, so they aren't the material's own. Those points omit Γ, so they can overstate even the slab's gap, and serve only to compare states. Where a molecule has no bound empty level, its LUMO is a state of its box. The dipole is the whole cell's, and is positive where its positive end is on top.", "each": [{"state": "the surface before", "formula": "Si₈₁C₈₀H₇₄", "forms_relaxed_by_dft": 2, "bonded_neighbours_Å": {"Si19": "C3 1.88, C2 1.88, C47 1.90, Si232 2.38", "Si232": "H235 1.49, H233 1.49, H234 1.50, Si19 2.38"}, "bader_charges_e": {"Si19": 2.33, "Si232": 1.87}, "gap_eV": {"r²SCAN+rVV10": 3.28, "HSE06-D3(BJ)": 3.89}, "band_edges_from_the_vacuum_eV": {"r²SCAN+rVV10": {"highest_filled": -4.62, "lowest_empty": -1.34}, "HSE06-D3(BJ)": {"highest_filled": -5.03, "lowest_empty": -1.14}}, "dipole_e_Å": 2.36, "positions_Å": "C2 4.60 9.74 13.13; C3 7.70 9.74 13.13; Si19 6.15 8.85 12.55; C47 6.15 8.86 10.65; Si232 6.15 6.89 13.89; H233 7.35 6.01 13.82; H234 6.13 7.46 15.27; H235 4.97 5.99 13.79"}, {"state": "the surface after", "formula": "Si₈₀C₈₀H₇₁", "forms_relaxed_by_dft": 2, "bonded_neighbours_Å": {"Si19": "C2 1.87, C3 1.87, C47 1.88"}, "bader_charges_e": {"Si19": 2.14}, "moments_muB": {"cell": 1.0, "Si19": 0.58}, "gap_eV": {"r²SCAN+rVV10": 1.86, "HSE06-D3(BJ)": 2.3}, "band_edges_from_the_vacuum_eV": {"r²SCAN+rVV10": {"highest_filled": -3.76, "lowest_empty": -1.9}, "HSE06-D3(BJ)": {"highest_filled": -4.06, "lowest_empty": -1.76}}, "dipole_e_Å": 2.49, "positions_Å": "C2 4.61 9.73 13.13; C3 7.69 9.73 13.13; Si19 6.15 8.87 12.50; C47 6.15 8.88 10.62"}, {"state": "SiH₃ in the gas", "formula": "SiH₃", "bonded_neighbours_Å": {"Si1": "H4 1.48, H2 1.48, H3 1.48"}, "bader_charges_e": {"Si1": 2.07}, "moments_muB": {"molecule": 1.0, "Si1": 0.86}, "homo_lumo_gap_eV": {"r²SCAN+rVV10": 2.72, "HSE06-D3(BJ)": 3.07}}]}, "run_times": ["relaxations with the learned potential PET-MAD and D3(BJ), 2 runs (231 to 235 atoms): 40 to 92 s each on 8 vCPUs (AMD EPYC, Intel Xeon).", "r²SCAN+rVV10 relaxation in our DFT code, with the learned potential PET-MAD choosing the steps, 4 runs (231 to 235 atoms): 97 to 331 s each on 16 vCPUs (AMD EPYC).", "r²SCAN+rVV10 single point in our DFT code, with a search for lower electronic states, 4 runs (231 to 235 atoms): 128 to 281 s each on 16 vCPUs (AMD EPYC).", "rev-vdW-DF2 single point in our DFT code, with a search for lower electronic states, 2 runs (231 to 235 atoms): 137 to 201 s each on 16 vCPUs (AMD EPYC, Intel Xeon).", "RPBE single point in our DFT code, with a search for lower electronic states, 2 runs (231 to 235 atoms): 66 to 97 s each on 16 vCPUs (AMD EPYC).", "HSE06-D3(BJ) single point in our DFT code, with a search for lower electronic states, 2 runs (231 to 235 atoms): 22 to 27 s each on one H200.", "ωB97M-V single point in our DFT code, with a search for lower electronic states, 2 runs (231 to 235 atoms): 76 to 77 s each on one H200.", "r²SCAN+rVV10 relaxation of a molecule in our DFT code, with the learned potential PET-MAD choosing the steps (4 atoms): 36 s on 8 vCPUs (AMD EPYC).", "r²SCAN+rVV10 single point of a molecule in our DFT code, with a search for lower electronic states (4 atoms): 18 s on 8 vCPUs (AMD EPYC).", "rev-vdW-DF2 single point of a molecule in our DFT code, with a search for lower electronic states (4 atoms): 13 s on 8 vCPUs (AMD EPYC).", "RPBE single point of a molecule in our DFT code, with a search for lower electronic states (4 atoms): 8 s on 8 vCPUs (AMD EPYC).", "HSE06-D3(BJ) single point of a molecule in our DFT code, with a search for lower electronic states (4 atoms): 10 s on 8 vCPUs (AMD EPYC).", "ωB97M-V single point of a molecule in our DFT code, with a search for lower electronic states (4 atoms): 64 s on 8 vCPUs (AMD EPYC)."]}